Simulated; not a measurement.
{"formula": "LaVO4", "space_group": "P2_1/c", "property": "the optical frequencies, with the atoms that move in each", "method": {"name": "lattice dynamics at Γ, starting from the crystal as relaxed in BEEF-vdW", "program": "VASP 6.6.1", "run_in": "BEEF-vdW", "as_run": ["VASP calculated the vibrations at Γ from displacements in BEEF-vdW, for the relaxed crystal."], "in_general": "The harmonic frequencies at the zone centre of the primitive cell are calculated in the ground state's own method and magnetic order, for a metal or an insulator. They leave out the longitudinal shift, anharmonicity and the rest of the zone, so they can't show that a crystal is stable. Against 15 or more crystals' measurements, r²SCAN's and HSE06's highest frequency was typically 2 or 3% off, more if soft. Our DFT code gives the force constants, or VASP the forces on displaced atoms, from which our own scripts take them. The scripts impose the crystal's symmetry and the acoustic sum rule, and find the modes."}, "notes": ["VASP calculated the vibrations at Γ from displacements in BEEF-vdW, for the relaxed crystal."], "structure": {"cell": {"a": 6.806, "b": 7.369, "c": 8.504, "beta": 125.67}, "sites": [["La", "4e", 0.1799, 0.1543, 0.2789], ["V", "4e", 0.3127, 0.6629, 0.1988], ["O", "4e", 0.115, 0.6562, 0.6139], ["O", "4e", 0.1773, 0.0023, 0.7518], ["O", "4e", 0.3451, 0.6019, 0.0212], ["O", "4e", 0.3935, 0.2168, 0.1175]], "relaxed_in": "BEEF-vdW", "starting_structure": "a measured one from the Crystallography Open Database"}, "values": {"lowest_optical_vibration_at_Γ_in_cm⁻¹": 65, "highest_vibration_at_Γ_without_the_longitudinal_shift_in_cm⁻¹": 856}, "notes_on_the_results": {"notes": ["Optical vibrations at Γ in cm⁻¹, each with the element that has the largest share of its kinetic energy: 65 (73% La), 66 (79% La), 76 (81% La), 81 (62% La), 87 (79% La), 92 (79% La), 97 (52% La), 98 (92% La), 106 (70% La), 118 (70% O), 121 (60% La), 126 (50% O), 128 (47% O), 139 (45% O), 140 (71% O), 145 (52% O), 145 (86% O), 147 (60% O), 152 (44% O), 156 (41% O), 160 (63% O), 173 (54% O), 179 (80% O), 181 (55% O), 182 (83% O), 203 (76% O), 203 (87% O), 211 (65% O), 215 (90% O), 222 (84% O), 233 (80% O), 238 (97% O), 241 (95% O), 282 (87% O), 285 (93% O), 297 (84% O), 302 (94% O), 317 (86% O), 320 (94% O), 336 (95% O), 339 (88% O), 350 (95% O), 353 (95% O), 367 (96% O), 375 (84% O), 381 (89% O), 386 (90% O), 405 (79% O), 410 (91% O), 415 (74% O), 419 (93% O), 421 (78% O), 461 (80% O), 738 (66% O), 738 (64% O), 746 (64% O), 756 (65% O), 762 (64% O), 763 (67% O), 779 (69% O), 790 (71% O), 800 (69% O), 806 (77% O), 809 (69% O), 826 (98% O), 827 (85% O), 841 (97% O), 842 (86% O), 856 (79% O). In a polar crystal these are the transverse frequencies.", "Each element's frequency in cm⁻¹, if one of its atoms moved in every primitive cell, all in step, with the other atoms held, as a root mean square over sites and directions: La 116, V 493 and O 467. The root mean square of all the frequencies at Γ, with the three acoustic ones as zero, is 434 cm⁻¹."]}, "run_times": {"this_calculation": ["VASP, BEEF-vdW forces in one displaced cell for Γ phonons, 36 runs (24 atoms, 30 k-points): 7.6 to 25 min each on 16 vCPUs, summing to 9.2 h."]}}